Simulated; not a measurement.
{"formula": "Pd3Ge", "space_group": "Pm-3m", "property": "relaxed structure and formation energy", "method": {"name": "r²SCAN", "program": "dft", "known_error": "On alloys and other crystals with few anions or none in our tests, it missed measured formation enthalpies by 0.05 eV per atom and volumes by 1.5% on average. Its competing phases and elements may have used any of our builds. Put on one zero, their energies agreed within 0.13 meV per atom in nine of ten, but about one magnetic run in fifty ended in another state."}, "notes": ["A learned potential took the relaxation's first steps, and DFT finished it. No distortion of lower symmetry was looked for, except any that an order of spins or orbitals brings, so the crystal may be unstable against one.", "The hull is built from a list of measured and predicted phases of these elements, in the same method. Most of those were relaxed by a learned potential and then loosely by DFT, which in a few left the potential's cell as it was.", "In our tests the cohesive energies of 22 transition metals missed by 0.4 eV per atom on average, and a compound carries its elements' errors in proportion.", "The states at the Fermi level are averaged over about 0.1 eV.", "The formation energy is relative to fcc Pd (ferromagnetic in r²SCAN, unlike the real metal; the moments lower that metal by about 10 meV per Pd atom) and diamond Ge."], "structure": {"cell": {"a": 3.895}, "sites": [["Pd", "3c", 0, 0.5, 0.5], ["Ge", "1a", 0, 0, 0]], "relaxed_in": "r²SCAN", "before_relaxation": {"source": "a calculated one from the Alexandria database", "space_group": "Pm-3m", "cell": {"a": 3.933}, "sites": [["Pd", "3c", 0, 0.5, 0.5], ["Ge", "1a", 0, 0, 0]]}}, "values": {"formation_energy_eV_per_atom": -0.35, "energy_above_hull_meV_per_atom": 90, "cohesive_energy_eV_per_atom": 4.39, "band_gap_eV": 0.0, "states_at_fermi_level_per_eV_per_atom": 0.25, "unenhanced_sommerfeld_coefficient_mJ_per_K2_per_mol_of_atoms": 0.58, "density_g_per_cm3": 11.01, "volume_Å3_per_atom": 14.78, "magnetic_order": "none", "dimensions_of_bonding": 3, "is_polar": false, "nearest_neighbours_Å": {"Pd–Ge": 2.75, "Pd–Pd": 2.75}, "neighbours": {"Pd": "8 Pd at 2.75 Å and 4 Ge at 2.75 Å [cuboctahedron]", "Ge": "12 Pd at 2.75 Å [cuboctahedron]"}, "shortest_distances_of_other_pairs_Å": {"Ge–Ge": 3.9}, "lowest_mixture_of_other_formulas": [{"formula": "Pd21Ge8", "space_group": "I4_1/a", "share_of_atoms": 0.763, "formation_energy_eV_per_atom": -0.468, "structure_is_from": "the Materials Project"}, {"formula": "Pd5Ge", "space_group": "C2/m", "share_of_atoms": 0.237, "formation_energy_eV_per_atom": -0.31, "structure_is_from": "the Materials Project"}], "energy_above_that_mixture_meV_per_atom": 81}, "notes_on_the_results": {"notes": ["The crystal lies 90 meV per atom above another structure of this formula, one built by analogy with a form of Pd₃Si, in space group Pnma. That structure has a formation energy of −0.439 eV per atom and 15.2 Å³ per atom, and is listed with 16 atoms in its primitive cell. On its own mesh of k-points, that structure's gap is zero in r²SCAN.", "The relaxed crystal is itself among the listed phases, one built by analogy with a form of Pd₃Sn.", "No lower state came from starting with parallel spins.", "It has no gap, as the valence and conduction bands overlap, by at least 0.43 eV."]}, "run_times": {"relaxation_and_ground_state": ["The learned potential PET-MAD, first guess at the structure, which DFT may not use (4 atoms): 13 s on 4 vCPUs (AMD EPYC).", "r²SCAN single point, 4 runs (4 atoms): from 3 s (9×9×9 k-mesh, light settings) to 6 s (256 k-points, spin-polarised) on 4 vCPUs (AMD EPYC), summing to 18 s.", "r²SCAN relaxation, 2 runs (4 atoms): 6 s (686 k-points, 6 steps) and 11 s (3,456 k-points, 5 steps) on 4 vCPUs (AMD EPYC).", "r²SCAN single point with band energies, 4 runs (4 atoms, 686 k-points): from 6 s (bands at 27 k-points) to 10 s (bands at 416 k-points) on 4 vCPUs (AMD EPYC), summing to 30 s.", "Together these used 5.2 vCPU-minutes."]}}